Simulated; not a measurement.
{"title": "the first reaction of Br₂ near the Ge–Ge back bond of (*Ge)(*GeH)₂GeBr, on Ge(110), with one H on each top Ge atom", "sort": "an etchant's first reaction at a bond", "process": "chemical etching, by neutral molecules or atoms in a vacuum, with no ions, light or solvent", "equation": "the surface + Br₂(g) → Br (on a further Ge50 and a further H73) + Br (on the site's own Ge49), with the surface's Ge50–H73 parted", "notation": "A star marks an atom that is bound to the rest of the solid, a dot a dangling bond, and (g) one molecule or atom in the gas.", "surface": "Ge(110), with one H on each top Ge atom. On the reacting Ge atom, Br took the place of H.", "molecules": ["Br₂, bromine"], "method": {"slab": "The slab was cut from the bulk crystal, with 5 atomic layers and an H-capped back. The lowest layer and its H are held. For this record DFT relaxed all but the 24 held atoms of the slab's 84 (Ge₆₀H₂₃Br), in a periodic cell of 12.00 by 11.31 Å at 90° (1.36 nm²) that is 27.5 Å high.", "dft": "Plane-wave PAW DFT, with a cutoff of 510 eV (around which the plane waves fade out), a 2×2 mesh of k-points shifted from Γ by 0.5 and 0.5 of a step, Gaussian smearing of 0.01 eV and a dipole correction. Each gas is one molecule in a box, at the same cutoff. Structures were converged on r²SCAN+rVV10's own forces, to 0.03 eV/Å unless a doubt says otherwise, by our optimiser, in which a learned potential only chooses the next point. Each energy is then a single point with a search for lower electronic states, magnetic ones included. The values in HSE06-D3(BJ), rev-vdW-DF2 and RPBE are such single points on r²SCAN+rVV10's structures, and not those methods' own minima or saddles. RPBE has no dispersion term, so can put a state that dispersion binds, as it does a large adsorbed molecule, far too high.", "search": "Paths were searched with the potential PET-MAD (PET-MAD-S 1.6, learned from r²SCAN without spin), with D3(BJ) added. From 3 choices of reacting atoms it relaxed 116 poses with the bonds half made, tried to climb from 19 of them to saddles, and drove the bonds from 26 other starts, and found 6 paths, repeats included. The choices were of these sorts: end on; side on. 3 of the lowest paths were then tried in DFT. Each saddle has a negative curvature in DFT, and was followed down on both sides. A lower path, or another reaction altogether, may exist. Any barrier between the gas and the path's start wasn't searched for in DFT. Beside those counts, a second search from 40 new starts, with another learned potential, offered DFT two further paths. Paths that begin after some other reaction were refused. That was so for 3 of the first search's tries, so another reaction may come first. ", "zero_point_terms": "They are harmonic, from the vibrations of 16 atoms at and around the reacting bonds, with all the others held.", "warnings": "The optimiser's points go through the program's interface for dynamics, which can warn of a trajectory's energy whenever the search jumps to an unrelated structure. A real change of electronic state at a given structure shows against its single point, and is then listed as a doubt."}, "known_errors": ["Where 17 saddles from the same search were set against experiments, mostly for small molecules on silicon and metals, r²SCAN+rVV10's energy from the gas was off by 0.38 eV on average (70% of their mean size), and too low in 16. Against seven measured activation energies of eliminations from silanes, halodisilanes and germanes in the gas, r²SCAN+rVV10 with zero-point terms was off by 0.18 eV on average (8%), and missed our mark on the changes between like reactions (0.28 eV off, or about 100% of their mean size). On those molecules ωB97M-V (7%) and CCSD(T) (5%) met our marks. The highest step of one atom's removal didn't predict the measured activation energies of eight whole etches of Si and SiO₂, and missed our mark. Three of those, all by halogens or their atoms, had a stage for which no path to a stable product was found, and the other five were off by 0.8 eV on average (about 80%).", "In a random 44 steps with a whole barrier, a harder search from another seed moved that by a mean 0.04 eV (3%), and lowered no highest saddle by over 0.05 eV, but in two it found only a barrier 0.3 or 0.5 eV (5 or 48%) higher. Of eight with a partial or stray path, it lowered one by 1.05 eV (75% of those barriers' mean). Of 11 with no barrier, it gave a saddle in one. ", "Energies are electronic ones, extrapolated to no smearing, with no zero-point, thermal or entropy terms and no spin–orbit coupling. They hold for this slab and coverage, and the slab's size wasn't varied for this case.", "Only this bond was searched, so the etchant may react more easily at another. "], "doubts": ["Some of these results are doubtful; see the notes after them."], "reacting_bonds": {"mechanism_searched": "A search for the cleavage of just this bond found no path from the whole etchant and surface. So this one asked only for one Br–Br bond's parting beside it, and the equation tells what followed.", "bonds_to_break": ["Br85–Br86"], "other_pairs_that_may_bond_or_part": ["Ge49–Br85", "Ge50–H73", "Ge50–Br86", "H73–Br86"]}, "outcome": "One saddle was found on the path. At the path's end H73–Br86 is a whole molecule, which only leans on Ge50, 2.8 Å away. The bond Ge45–Ge49 ends stretched, from 2.4 to 2.9 Å. ", "values": [{"quantity": "barrier", "definition": "The energy of the saddle less that of the adsorbed complex. The path itself starts 0.06 eV above the latter, and no barrier between those two was calculated.", "eV": {"r²SCAN+rVV10": 0.43, "HSE06-D3(BJ)": 0.49, "rev-vdW-DF2": 0.4, "RPBE": 0.73}, "agreement": "The slab's 3 methods with dispersion span 0.09 eV, or 21% of r²SCAN+rVV10's value.", "zero_point_term_to_add_eV": {"r²SCAN+rVV10": -0.04}}, {"quantity": "saddle's energy from the gas", "definition": "The energy of the saddle less that of the reactants apart. It's negative where the saddle lies below the gas's level.", "eV": {"r²SCAN+rVV10": 0.04, "HSE06-D3(BJ)": 0.07, "rev-vdW-DF2": -0.01, "RPBE": 0.7}, "agreement": "The slab's 3 methods with dispersion lie on both sides of zero, and span 0.08 eV. RPBE, without dispersion, has the same sign as r²SCAN+rVV10.", "zero_point_term_to_add_eV": {"r²SCAN+rVV10": -0.03}}, {"quantity": "reverse barrier", "definition": "The energy of the saddle less that of the path's end.", "eV": {"r²SCAN+rVV10": 0.17, "HSE06-D3(BJ)": 0.19, "rev-vdW-DF2": 0.26, "RPBE": 0.29}, "agreement": "The slab's 3 methods with dispersion span 0.09 eV, or 53% of r²SCAN+rVV10's value.", "zero_point_term_to_add_eV": {"r²SCAN+rVV10": -0.03}}, {"quantity": "adsorption energy", "definition": "The energy of the adsorbed complex less that of the reactants apart. It's negative where the gas binds, before it reacts. Only places near the reacting sites were searched.", "eV": {"r²SCAN+rVV10": -0.39, "HSE06-D3(BJ)": -0.42, "rev-vdW-DF2": -0.41, "RPBE": -0.03}, "agreement": "The slab's 3 methods with dispersion agree on the sign, and span 0.03 eV, or 8% of r²SCAN+rVV10's value.", "zero_point_term_to_add_eV": {"r²SCAN+rVV10": 0.01}}, {"quantity": "reaction energy", "definition": "The energy of the path's end less that of the reactants apart. It's negative where the step releases energy. The product is the minimum in which this path ends, and may not be the lowest.", "eV": {"r²SCAN+rVV10": -0.13, "HSE06-D3(BJ)": -0.12, "rev-vdW-DF2": -0.27, "RPBE": 0.41}, "agreement": "The slab's 3 methods with dispersion agree on the sign, and span 0.15 eV, or 115% of r²SCAN+rVV10's value. RPBE, without dispersion, has the opposite sign to r²SCAN+rVV10.", "zero_point_term_to_add_eV": {"r²SCAN+rVV10": 0.0}}], "rate_constants": {"about": "log₁₀ of rates in s⁻¹ over one saddle at one site, by harmonic transition-state theory. Each takes its method's energies, and r²SCAN+rVV10's quantum vibrations of the atoms that the zero-point terms cover, with those under 50 cm⁻¹ raised to that. The spread is that of the methods with dispersion. It isn't the whole error, since tunnelling, other paths, anharmonic motion and the other atoms' entropy are left out. None is given where a barrier is too low for the theory, or from a molecule that the method binds by under 3kT. They haven't been checked against measurements, and aren't rates of growth or etching.", "tables": [{"of": "From the gas over the saddle. It's for a free site and an ideal gas at 1 Torr, and holds while adsorbed molecules mostly desorb again. None is given where they would mostly fill the site.", "rates": [{"celsius": 25, "log10_per_second": {"r²SCAN+rVV10": 1.5, "HSE06-D3(BJ)": 1.0, "rev-vdW-DF2": 2.4, "RPBE": -9.7}, "spread_in_decades": 1.4}, {"celsius": 250, "log10_per_second": {"r²SCAN+rVV10": 2.0, "HSE06-D3(BJ)": 1.8, "rev-vdW-DF2": 2.5, "RPBE": -4.3}, "spread_in_decades": 0.7}, {"celsius": 600, "log10_per_second": {"r²SCAN+rVV10": 2.5, "HSE06-D3(BJ)": 2.3, "rev-vdW-DF2": 2.8, "RPBE": -1.3}, "spread_in_decades": 0.5}]}, {"of": "From the adsorbed complex over the saddle. The molecule can desorb instead, so this doesn't rank gases by how readily they react.", "rates": [{"celsius": 25, "log10_per_second": {"r²SCAN+rVV10": 6.2, "HSE06-D3(BJ)": 5.2, "rev-vdW-DF2": 6.8, "RPBE": null}, "spread_in_decades": 1.6}, {"celsius": 250, "log10_per_second": {"r²SCAN+rVV10": 9.2, "HSE06-D3(BJ)": 8.6, "rev-vdW-DF2": 9.5, "RPBE": null}, "spread_in_decades": 0.9}, {"celsius": 600, "log10_per_second": {"r²SCAN+rVV10": 10.8, "HSE06-D3(BJ)": 10.4, "rev-vdW-DF2": 11.0, "RPBE": null}, "spread_in_decades": 0.6}]}, {"of": "Backwards from the path's end over the saddle.", "rates": [{"celsius": 25, "log10_per_second": {"r²SCAN+rVV10": 9.8, "HSE06-D3(BJ)": 9.4, "rev-vdW-DF2": 8.2, "RPBE": 7.7}, "spread_in_decades": 1.6}, {"celsius": 250, "log10_per_second": {"r²SCAN+rVV10": 10.8, "HSE06-D3(BJ)": 10.5, "rev-vdW-DF2": 9.9, "RPBE": 9.6}, "spread_in_decades": 0.9}, {"celsius": 600, "log10_per_second": {"r²SCAN+rVV10": 11.3, "HSE06-D3(BJ)": 11.2, "rev-vdW-DF2": 10.8, "RPBE": 10.6}, "spread_in_decades": 0.5}]}]}, "notes": ["HSE06-D3(BJ)'s values are less sure, since the program warned of the path's end (dispersion reference change)."], "states": {"about": "All of these are r²SCAN+rVV10's, unless a key names another method. An atom's number is its place in the cell, and a bonded neighbour is any atom within about 1.3 times the sum of the covalent radii, which at a saddle can be a mere contact. Energies count from the surface before the step, with any arriving gas far away. An imaginary wavenumber is from DFT's curvature along a direction that the optimiser's model gave, so its size is a lower limit. Stiff vibrations are the harmonic ones above 1300 cm⁻¹, of the atoms around the reacting bonds alone. Bader's charges are left out where their basins were doubtful, and on a slab with covalent bonds between like atoms, where their signs can mislead. Löwdin's are on another scale, and are too positive by the electrons that their orbitals miss, as their mean shows. A slab's gap and edges are those of the whole thin slab at its k-points, surface states and underside included, so they aren't the material's own. Those points omit Γ, so they can overstate even the slab's gap, and serve only to compare states. Where a molecule has no bound empty level, its LUMO is a state of its box. The dipole is the whole cell's, and is positive where its positive end is on top.", "in_order": [{"state": "the surface before the step", "is": "a minimum", "lengths_Å": {"Ge50–H73": 1.54}, "stiff_vibrations_per_cm": [2042, 2051, 2055, 2075, 2077], "bonded_neighbours_Å": {"Ge49": "Br84 2.36, Ge57 2.43, Ge55 2.43, Ge45 2.44", "Ge50": "H73 1.54, Ge58 2.43, Ge56 2.43, Ge46 2.44", "H73": "Ge50 1.54"}, "loewdin_charges_e": {"Ge49": 0.24, "Ge50": 0.1, "H73": -0.02, "mean of all atoms": 0.03}, "gap_eV": {"r²SCAN+rVV10": 2.11, "HSE06-D3(BJ)": 2.47}, "band_edges_from_the_vacuum_eV": {"r²SCAN+rVV10": {"highest_filled": -5.2, "lowest_empty": -3.09}, "HSE06-D3(BJ)": {"highest_filled": -5.37, "lowest_empty": -2.9}}, "dipole_e_Å": -0.17}, {"state": "the arriving gas", "is": "a molecule of Br₂", "lengths_Å": {"Br85–Br86": 2.29}, "bonded_neighbours_Å": {"Br85": "Br86 2.29", "Br86": "Br85 2.29"}, "loewdin_charges_e": {"Br85": 0.03, "Br86": 0.03, "mean of all atoms": 0.03}, "homo_lumo_gap_eV": {"r²SCAN+rVV10": 2.65, "HSE06-D3(BJ)": 3.71}}, {"state": "the adsorbed complex", "is": "a minimum off the path, the lowest that was found with the gas whole, which may lie at another site", "energy_eV": -0.39, "lengths_Å": {"Br85–Br86": 2.34, "Br85–Br84": 2.98, "Br85–Ge49": 3.74}, "stiff_vibrations_per_cm": [2052, 2072, 2073, 2074, 2078], "bonded_neighbours_Å": {"Ge49": "Br84 2.40, Ge57 2.44, Ge55 2.44, Ge45 2.45", "Br84": "Ge49 2.40", "Br85": "Br86 2.34", "Br86": "Br85 2.34"}, "loewdin_charges_e": {"Ge49": 0.23, "Br84": -0.16, "Br85": 0.01, "Br86": -0.08, "mean of all atoms": 0.03}, "gap_eV": {"r²SCAN+rVV10": 1.4, "HSE06-D3(BJ)": 1.95}, "dipole_e_Å": -0.42}, {"state": "the path's start", "is": "a minimum", "energy_eV": -0.33, "lengths_Å": {"Br85–Br86": 2.38, "Ge49–Br85": 5.48, "Ge50–H73": 1.59, "Ge50–Br86": 3.54, "H73–Br86": 1.96}}, {"state": "the saddle", "is": "a saddle", "energy_eV": 0.04, "lengths_Å": {"Br85–Br86": 2.77, "Ge49–Br85": 3.57, "Ge50–H73": 2.15, "Ge50–Br86": 2.75, "H73–Br86": 1.53}, "imaginary_wavenumber_per_cm": 139, "stiff_vibrations_per_cm": [1866, 2097, 2098, 2111, 2111], "bonded_neighbours_Å": {"Ge49": "Br84 2.35, Ge55 2.44, Ge57 2.44, Ge45 2.47", "Ge50": "Ge56 2.43, Ge58 2.43, Ge46 2.46, Br86 2.75", "H73": "Br86 1.53", "Br85": "Br86 2.77", "Br86": "H73 1.53, Ge50 2.75, Br85 2.77"}, "loewdin_charges_e": {"Ge49": 0.27, "Ge50": 0.17, "H73": 0.1, "Br85": -0.51, "Br86": 0.13, "mean of all atoms": 0.03}, "gap_eV": {"r²SCAN+rVV10": 1.58, "HSE06-D3(BJ)": 1.94}, "dipole_e_Å": -0.82}, {"state": "the path's end", "is": "a minimum", "energy_eV": -0.13, "lengths_Å": {"Br85–Br86": 3.26, "Ge49–Br85": 2.53, "Ge50–H73": 2.93, "Ge50–Br86": 2.84, "H73–Br86": 1.44}, "stiff_vibrations_per_cm": [2051, 2052, 2076, 2079, 2457], "bonded_neighbours_Å": {"Ge49": "Br84 2.37, Br85 2.53, Ge57 2.45, Ge55 2.45, Ge45 2.90", "Ge50": "Ge56 2.43, Ge58 2.43, Ge46 2.44, Br86 2.84", "H73": "Br86 1.44", "Br85": "Ge49 2.53", "Br86": "H73 1.44, Ge50 2.84"}, "loewdin_charges_e": {"Ge49": 0.36, "Ge50": 0.2, "H73": 0.19, "Br85": -0.38, "Br86": 0.1, "mean of all atoms": 0.03}, "gap_eV": {"r²SCAN+rVV10": 1.19, "HSE06-D3(BJ)": 1.55}, "dipole_e_Å": -0.32}]}, "structures": {"about": "Positions in Å of the reacting groups and the atoms that hold them, with the vacuum along +z. The minima and saddles are r²SCAN+rVV10's. The slab is periodic in its plane, so two bonded atoms may be printed a cell apart.", "the path's start": "Ge45 6.00 -0.01 13.23; Ge46 6.00 5.65 13.21; Ge49 6.00 1.51 15.15; Ge50 6.00 7.14 15.14; Ge55 3.97 2.84 15.20; Ge56 3.96 8.47 15.21; Ge57 8.04 2.84 15.20; Ge58 8.04 8.47 15.21; H73 5.99 6.20 16.42; Br84 6.00 0.23 17.13; Br85 6.14 3.90 20.09; Br86 6.05 5.24 18.12", "the saddle": "Ge45 6.00 0.07 13.27; Ge46 6.00 5.62 13.24; Ge49 6.00 1.54 15.25; Ge50 6.00 7.26 15.06; Ge55 3.94 2.84 15.26; Ge56 3.91 8.50 15.18; Ge57 8.06 2.84 15.26; Ge58 8.09 8.50 15.18; H73 5.99 7.32 17.21; Br84 6.00 -0.08 16.95; Br85 5.99 3.22 18.40; Br86 6.00 5.80 17.40", "the path's end": "Ge45 6.00 0.28 13.52; Ge46 6.00 5.59 13.21; Ge49 6.00 1.97 15.88; Ge50 6.00 7.29 14.96; Ge55 3.84 2.94 15.27; Ge56 3.91 8.52 15.13; Ge57 8.16 2.94 15.27; Ge58 8.09 8.51 15.14; H73 5.92 7.88 17.83; Br84 6.00 -0.11 17.03; Br85 6.00 3.21 18.08; Br86 5.96 6.45 17.67"}, "notes_on_the_results": {"doubts": ["Another proposed path, which might be lower, came to nothing in DFT. It reacted in another way first. That may be the path that is now given."]}, "run_times": ["r²SCAN+rVV10 relaxation, with the learned potential PET-MAD choosing the steps, 11 runs (84 to 86 atoms): 57 to 584 s each on 16 vCPUs (AMD EPYC, Intel Xeon).", "r²SCAN+rVV10 single point, with a search for lower electronic states, 17 runs (84 to 86 atoms): 105 to 564 s each on 16 vCPUs (AMD EPYC, AMD EPYC 9755, Intel Xeon, Intel Xeon 6975P-C).", "search for the step's paths with the learned potential PET-MAD and D3(BJ), 2 runs (86 atoms): 3,669 to 4,631 s each on 16 vCPUs (AMD EPYC).", "starts for a second search with the learned potential PET-MAD and D3(BJ), 2 runs (86 atoms): 209 to 219 s each on 8 vCPUs (AMD EPYC, Intel Xeon).", "searches for saddles and their ends with a learned potential, and not DFT, 2 runs (86 atoms): 120 to 342 s each on one shared H100.", "r²SCAN+rVV10 relaxation of a molecule in the DFT code, with the learned potential PET-MAD choosing the steps (2 atoms): 9 s on 8 vCPUs (AMD EPYC).", "r²SCAN+rVV10 single point of a molecule in the DFT code, with a search for lower electronic states (2 atoms): 12 s on 8 vCPUs (AMD EPYC).", "r²SCAN+rVV10 search for saddles and their ends in the DFT code, with the learned potential PET-MAD choosing the steps, 2 runs (86 atoms): 6,615 to 10,592 s each on 16 vCPUs (AMD EPYC, Intel Xeon).", "search for the lowest product with the learned potential PET-MAD and D3(BJ) (86 atoms): 296 s on 16 vCPUs (AMD EPYC).", "rev-vdW-DF2 single point of a molecule in the DFT code, with a search for lower electronic states (2 atoms): 9 s on 8 vCPUs (AMD EPYC).", "RPBE single point of a molecule in the DFT code, with a search for lower electronic states (2 atoms): 5 s on 8 vCPUs (AMD EPYC).", "HSE06-D3(BJ) single point of a molecule in the DFT code, with a search for lower electronic states (2 atoms): 8 s on 8 vCPUs (AMD EPYC).", "ωB97M-V single point of a molecule in the DFT code, with a search for lower electronic states (2 atoms): 19 s on 8 vCPUs (AMD EPYC).", "rev-vdW-DF2 single point, with a search for lower electronic states, 4 runs (84 to 86 atoms): 93 to 168 s each on 16 vCPUs (AMD EPYC, AMD EPYC 9755, Intel Xeon).", "RPBE single point, with a search for lower electronic states, 4 runs (84 to 86 atoms): 88 to 122 s each on 16 vCPUs (AMD EPYC 9755, Intel Xeon).", "HSE06-D3(BJ) single point, with a search for lower electronic states, 4 runs (84 to 86 atoms): 22 to 26 s each on one H100.", "ωB97M-V single point, with a search for lower electronic states, 4 runs (84 to 86 atoms): 60 to 66 s each on one H100.", "r²SCAN+rVV10 force constants by finite differences in the DFT code, 12 runs (84 to 86 atoms): 702 to 1,992 s each on 16 vCPUs (AMD EPYC, Intel Xeon, Intel Xeon 6975P-C).", "r²SCAN+rVV10 force constants by finite differences in the DFT code (2 atoms): 21 s on 8 vCPUs (AMD EPYC).", "single points on a second search's paths with the learned potential PET-MAD and D3(BJ) (86 atoms): 39 s on 4 vCPUs (AMD EPYC).", "rev-vdW-DF2 single points on 3 structures in the DFT code, with a search for lower electronic states, 2 runs (86 atoms): 376 to 405 s each on 16 vCPUs (Intel Xeon).", "RPBE single points on 3 structures in the DFT code, with a search for lower electronic states, 2 runs (86 atoms): 193 to 338 s each on 16 vCPUs (AMD EPYC).", "HSE06-D3(BJ) single points on 3 structures in the DFT code, with a search for lower electronic states, 2 runs (86 atoms): 66 to 68 s each on one H100.", "single points of a molecule or a capped cluster in HSE06-D3(BJ), ωB97M-V, r²SCAN+rVV10, in a triple-zeta basis, in the DFT code, 5 runs (2 to 22 atoms): 4 to 91 s each on 8 vCPUs (AMD EPYC, Intel Xeon).", "search for open lines to the bond with the learned potential PET-MAD and D3(BJ) (86 atoms): 426 s on 16 vCPUs (AMD EPYC).", "search for an intact product with the learned potential PET-MAD and D3(BJ) (86 atoms): 264 s on 16 vCPUs (Intel Xeon).", "r²SCAN+rVV10 search for a direct attack in the DFT code, with the learned potential PET-MAD choosing the steps (86 atoms): 754 s on 16 vCPUs (Intel Xeon)."]}